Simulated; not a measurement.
{"formula": "La6SnGe2Te3", "space_group": "C2/m", "property": "plasma frequency and Fermi velocity", "method": {"name": "r²SCAN+rVV10", "program": "The DFT code and BoltzTraP2 26.3.1", "known_error": "In our tests on 28 metals, its plasma frequencies missed the measured ones by 13% in the median and were mostly too high, most of all in the magnets Fe and FeSn, at 1.7 and 2.6 times the measured."}, "notes": ["BoltzTraP2 interpolated the bands from 7743 irreducible k-points. The sums over the Fermi surface are at 300 K, without spin–orbit coupling. The plasma frequency is Drude's, unscreened. All electrons are taken to have one mean free path λ, which isn't calculated. Correlations that make electrons heavier are left out."], "caution": "Some of these results are doubtful; see the notes after them.", "structure": {"cell": {"a": 19.903, "b": 4.524, "c": 9.165, "beta": 103.94}, "sites": [["La", "4i", 0.1658, 0, 0.1021], ["La", "4i", 0.1728, 0, 0.569], ["La", "4i", 0.4927, 0, 0.7518], ["Sn", "2a", 0, 0, 0], ["Ge", "4i", 0.3322, 0, 0.6648], ["Te", "2c", 0, 0, 0.5], ["Te", "4i", 0.335, 0, 0.1675]], "relaxed_in": "r²SCAN+rVV10", "starting_structure": "a calculated one from the Alexandria database"}, "values": {"plasma_frequency_eV": 1.07, "rms_fermi_velocity_1e5_m_per_s": 3.71, "resistivity_times_mean_free_path_1e-16_ohm_m2": 171, "lowest_plasma_frequency_eV": 1.0, "highest_plasma_frequency_eV": 1.17, "resistivity_times_mean_free_path_along_best_axis_1e-16_ohm_m2": 152, "resistivity_times_mean_free_path_along_worst_axis_1e-16_ohm_m2": 196}, "ground_state": {"method": "r²SCAN+rVV10", "program": "dft", "energy_above_hull_meV_per_atom": 21, "magnetic_order": "none"}, "notes_on_the_results": {"notes": ["The plasma frequency is 1.17 eV at 18° from [101], 1.02 along b and 1.00 at 23° from [10−1], with a root mean square of 1.07. On their own k-mesh, these sums have 0.11 states per eV and atom at the Fermi level.", "The resistivity times λ is 152 × 10⁻¹⁶ Ω m² at 29° from [101], 171 along b and 196 at 12° from [10−1], with a harmonic mean of 171.", "In this method it has few carriers, whose number rests on a slight overlap of the bands, so these figures are only rough."]}, "run_times": {"this_property": ["r²SCAN+rVV10 single point with band energies, 16 runs (12 atoms, 135 k-points): from 21 s (bands at 58 k-points) to 5.0 min (bands at 1,102 k-points) on 16 vCPUs, summing to 23 min.", "BoltzTraP2, band interpolation and Boltzmann transport, 5 runs (12 atoms, 8 bands): from 4 s (384 irreducible k-points) to 44 s (2,799 irreducible k-points) on 4 vCPUs (AMD EPYC), summing to 66 s.", "BoltzTraP2, band interpolation and Boltzmann transport (12 atoms, 8 bands, 7,743 irreducible k-points): 2.8 min on 32 vCPUs (AMD EPYC).", "Together these used 7.6 vCPU-hours."]}}